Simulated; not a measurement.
{"material": "amorphous Hf₅₇Al₄₃ oxynitride with 11% N", "family": "amorphous high-κ oxides", "design": {"base": "Hf", "second": "Al", "second_percent": 43, "third": null, "third_percent": 0, "fourth": null, "fourth_percent": 0, "nitrogen": 11}, "nominal_atomic_percent": {"Al": 15.97, "Hf": 21.17, "N": 6.91, "O": 55.94}, "method": "One cell of this glass, which learned potentials quenched from the melt and DFT then relaxed. One cell's values scatter about the glass's. Springs kept the hot anions from pairing. So fast a quench leaves more disorder than a real glass has, and the composition may really crystallise or unmix. VASP then calculated the cells in r²SCAN+rVV10 at one k-point, without spin. A cell counts as relaxed if no force is over 0.15 eV/Å. A learned potential proposes how the ions follow a strain or a field, and directions in which it slides are pinned. That can leave one cell's modulus a fifth too high. The moduli are Voigt's averages, an upper bound. Neighbours are counted within 1.32 times the cation's usual distance to its three nearest anions, and their means are over the cations. The mean bond length averages each kind of bond's median. The formation energy is from the elements' crystals and molecules, whose runs had their own cutoff and k-meshes, with no correction. The electrons' responses are plain r²SCAN's. The spectrum is of independent electrons on a finer mesh, with the empty bands raised by HSE06's shift. Tauc's line is fitted where α is 30,000 to 200,000 per cm, and no gap is given where it ends well below the cells' lowest transitions. The index is at 633 nm, from ε∞ in a finite field, with that spectrum's dispersion.", "check_against_measurements": {"summary": "Against measurements on dense films and bulk glasses of oxides and oxynitrides, this method's mean error, and its root-mean-square error in a change, were: density 1% low and 5% (45 cases); Young's modulus 18% low and 21% (29 cases); index 1% high and 3% (34 cases); dielectric constant κ 3% low and 37% (76 cases); Tauc gap 13% low and 23% (31 cases, and 1 with no value). Over amorphous materials of all sorts, they were 1% high and 2% for 50 bond lengths, and 1% high and 13% for 53 coordination numbers. No formation energy or thermal conductivity was compared.", "properties": {"density": {"bar": "met", "least_change_taken_as_resolved": "12%"}, "Young's modulus": {"bar": "missed, with an error in a change of 21% (23% among films), against a bar of 11% and 64% for predicting no change", "least_change_taken_as_resolved": "26%"}, "refractive index": {"bar": "missed, with an error in a change of 4.1% among films, against a bar of 3.5% and 19% for predicting no change", "least_change_taken_as_resolved": "7%"}, "dielectric constant κ": {"bar": "missed, with an error in a change of 37% (45% among films), against a bar of 15% and 90% for predicting no change", "least_change_taken_as_resolved": "57%"}, "Tauc gap": {"bar": "missed, with an error in a change of 23%, against a bar of 9% and 39% for predicting no change", "least_change_taken_as_resolved": "26%"}, "mean bond length": {"bar": "missed, with an error in a change of 2.7% among films, against a bar of 2% and 22% for predicting no change", "least_change_taken_as_resolved": "4%"}, "mean coordination number": {"bar": "missed, with an error in a change of 13% (15% among films), against a bar of 10% and 69% for predicting no change", "least_change_taken_as_resolved": "17%"}}}, "atoms_in_the_cell": {"Al": 15, "Hf": 21, "N": 7, "O": 54}, "density_g_per_cm3": 7.487, "youngs_modulus_gpa": 160.969, "mean_coordination": 5.75, "mean_bond_length_angstrom": 2.015, "formation_energy_ev_per_atom": -3.282, "static_dielectric_constant": 15.841, "refractive_index": 2.032, "tauc_gap_ev": 4.445, "bulk_modulus_gpa": 146.177, "shear_modulus_gpa": 61.137, "electronic_dielectric_constant": 4.0, "hse06_gap_between_levels_at_gamma_ev": 4.249, "failures": [], "structure_from_the_learned_potential": {"cubic_cell_side_angstrom": 10.454, "positions_angstrom": {"Al": [[9.146, 9.267, 9.598], [9.24, 8.129, 7.069], [5.888, 7.847, 3.298], [6.832, 4.584, 0.318], [5.219, 10.022, 4.688], [9.052, 6.765, 1.118], [2.924, 8.7, 2.651], [8.237, 5.641, 3.308], [8.476, 1.653, 6.716], [2.078, 5.809, 7.425], [5.183, 5.226, 7.601], [0.695, 10.309, 7.928], [0.987, 2.19, 9.484], [6.585, 9.314, 0.708], [7.116, 5.918, 5.904]], "Hf": [[0.709, 0.09, 1.722], [3.275, 8.807, 7.396], [3.92, 5.173, 2.654], [9.698, 4.765, 8.345], [1.27, 7.707, 9.86], [7.124, 7.045, 8.758], [1.159, 7.579, 4.874], [3.879, 3.742, 10.261], [4.276, 6.844, 0.1], [8.503, 1.662, 9.957], [0.486, 0.319, 5.016], [3.562, 0.256, 10.452], [2.842, 2.089, 3.352], [2.495, 2.928, 7.038], [5.809, 2.761, 5.155], [5.716, 2.078, 1.959], [8.571, 8.693, 3.776], [0.856, 5.525, 2.513], [10.098, 4.049, 5.338], [5.503, 0.854, 7.778], [9.113, 2.176, 2.98]], "N": [[5.338, 5.138, 9.532], [9.801, 8.495, 5.409], [9.477, 7.006, 2.901], [0.964, 4.315, 6.861], [5.979, 6.783, 7.122], [2.421, 7.246, 6.363], [3.037, 5.307, 0.864]], "O": [[7.959, 8.827, 8.083], [0.597, 5.68, 4.575], [9.955, 3.147, 9.583], [6.884, 1.259, 5.934], [4.961, 6.809, 2.136], [2.131, 9.593, 8.992], [1.404, 9.27, 3.616], [2.093, 1.878, 5.273], [1.677, 1.151, 0.247], [9.573, 2.081, 4.956], [7.795, 5.5, 1.552], [10.438, 8.583, 8.348], [4.847, 1.128, 3.849], [6.828, 6.558, 4.149], [4.491, 1.831, 9.365], [9.782, 0.425, 6.712], [7.981, 5.139, 9.418], [9.731, 4.09, 2.967], [2.357, 6.892, 3.125], [2.121, 3.99, 3.034], [4.503, 2.245, 6.656], [3.758, 2.286, 1.396], [0.767, 6.114, 8.649], [5.43, 4.133, 1.524], [7.139, 2.488, 3.393], [7.88, 10.232, 0.023], [4.637, 9.829, 8.865], [1.469, 1.489, 7.937], [7.107, 8.52, 2.157], [2.952, 8.355, 0.817], [8.34, 4.934, 4.945], [0.133, 9.035, 0.545], [2.236, 3.435, 9.221], [1.694, 9.818, 6.404], [9.652, 1.468, 1.229], [4.434, 3.555, 3.873], [0.288, 6.256, 0.711], [3.113, 7.178, 8.908], [3.532, 4.739, 7.358], [9.983, 0.462, 9.222], [8.601, 7.665, 10.197], [9.447, 10.429, 3.318], [2.813, 0.042, 2.094], [5.437, 0.199, 1.071], [8.927, 3.395, 7.014], [4.379, 8.79, 3.681], [4.643, 9.972, 6.343], [0.873, 1.566, 3.175], [7.18, 2.752, 0.595], [7.411, 1.495, 8.28], [6.164, 4.36, 6.299], [8.69, 6.389, 7.179], [6.727, 9.143, 4.525], [5.944, 7.972, 10.185]]}}, "structure_relaxed_by_dft": {"cubic_cell_side_angstrom": 10.429, "positions_angstrom": {"Al": [[9.127, 9.253, 9.569], [9.199, 8.126, 7.041], [5.882, 7.837, 3.293], [6.802, 4.577, 0.321], [5.217, 10.018, 4.676], [9.027, 6.752, 1.108], [2.919, 8.695, 2.646], [8.238, 5.609, 3.299], [8.466, 1.647, 6.673], [2.094, 5.779, 7.431], [5.178, 5.23, 7.603], [0.708, 10.259, 7.899], [0.942, 2.121, 9.454], [6.56, 9.318, 0.709], [7.122, 5.914, 5.902]], "Hf": [[0.698, 0.076, 1.733], [3.294, 8.767, 7.375], [3.904, 5.164, 2.661], [9.678, 4.745, 8.322], [1.25, 7.682, 9.831], [7.093, 7.032, 8.746], [1.191, 7.565, 4.875], [3.84, 3.744, 10.213], [4.272, 6.843, 0.106], [8.469, 1.671, 9.935], [0.476, 0.304, 5.005], [3.54, 0.259, 0.005], [2.818, 2.086, 3.344], [2.497, 2.901, 7.046], [5.808, 2.774, 5.149], [5.678, 2.1, 1.972], [8.559, 8.655, 3.763], [0.858, 5.53, 2.5], [10.101, 4.018, 5.307], [5.496, 0.849, 7.755], [9.09, 2.17, 2.968]], "N": [[5.338, 5.163, 9.533], [9.796, 8.484, 5.387], [9.473, 6.975, 2.883], [0.979, 4.304, 6.84], [5.95, 6.794, 7.098], [2.481, 7.183, 6.334], [3.004, 5.308, 0.876]], "O": [[7.93, 8.83, 8.063], [0.595, 5.683, 4.575], [9.915, 3.129, 9.554], [6.865, 1.249, 5.906], [4.947, 6.803, 2.138], [2.125, 9.548, 8.966], [1.385, 9.258, 3.586], [2.07, 1.865, 5.274], [1.664, 1.127, 0.255], [9.521, 2.044, 4.949], [7.773, 5.481, 1.549], [10.405, 8.564, 8.319], [4.824, 1.136, 3.844], [6.85, 6.571, 4.147], [4.47, 1.84, 9.328], [9.77, 0.411, 6.707], [7.961, 5.121, 9.397], [9.722, 4.082, 2.96], [2.355, 6.904, 3.12], [2.117, 3.994, 3.058], [4.493, 2.24, 6.626], [3.724, 2.305, 1.383], [0.762, 6.101, 8.616], [5.395, 4.135, 1.515], [7.117, 2.484, 3.388], [7.862, 10.211, 0.013], [4.627, 9.806, 8.85], [1.496, 1.444, 7.916], [7.099, 8.489, 2.132], [2.945, 8.36, 0.818], [8.318, 4.889, 4.93], [0.109, 9.015, 0.533], [2.177, 3.394, 9.223], [1.706, 9.748, 6.37], [9.613, 1.447, 1.223], [4.441, 3.539, 3.849], [0.282, 6.242, 0.693], [3.098, 7.143, 8.891], [3.537, 4.693, 7.441], [9.983, 0.483, 9.201], [8.597, 7.629, 10.138], [9.425, 10.394, 3.299], [2.813, 0.06, 2.105], [5.417, 0.215, 1.078], [8.929, 3.383, 6.984], [4.373, 8.782, 3.673], [4.643, 9.949, 6.327], [0.848, 1.582, 3.162], [7.137, 2.745, 0.589], [7.405, 1.494, 8.244], [6.149, 4.367, 6.306], [8.658, 6.377, 7.144], [6.721, 9.14, 4.499], [5.927, 7.977, 10.168]]}}, "run_times": ["melt and quench on the learned potential PET-MAD-S 1.6 (with VASP's single points, to correct its pressure), 6 runs (97 to 102 atoms): 6,469 to 7,012 s each on 4 vCPUs (AMD EPYC).", "r²SCAN+rVV10 relaxation in VASP, 6 runs (97 to 102 atoms): 295 to 890 s each on 16 vCPUs (AMD EPYC, Intel Xeon).", "r²SCAN response to a field in VASP, 4 runs (97 to 102 atoms): 1,087 to 1,523 s each on 16 vCPUs (AMD EPYC).", "r²SCAN+rVV10 force constants in VASP, 4 runs (97 to 102 atoms): 485 to 710 s each on 16 vCPUs (AMD EPYC, Intel Xeon).", "r²SCAN+rVV10 elastic constants in VASP, 6 runs (97 to 102 atoms): 657 to 1,324 s each on 16 vCPUs (AMD EPYC, Intel Xeon).", "HSE06 levels in VASP, 4 runs (97 to 102 atoms): 147 to 288 s each on 16 vCPUs (AMD EPYC, Intel Xeon).", "r²SCAN optical spectrum in VASP, 4 runs (97 to 102 atoms): 549 to 715 s each on 16 vCPUs (AMD EPYC, Intel Xeon)."]}